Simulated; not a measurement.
{"formula": "VNi6Zn", "space_group": "P4/mmm", "property": "optical response and colour of a metal", "method": {"name": "r²SCAN", "program": "dft", "known_error": "In our tests on 21 metals, its reflectance near 633 nm missed the measured one by 4 percentage points in the median, but by 19 to 28 in copper, TiN and AuAl₂, and in an earlier test by 38 in VN."}, "notes": ["The spectrum is that of independent particles, without local fields or spin–orbit coupling. The free electrons' damping isn't calculated, but taken as 0.1 eV. The transitions between bands are smeared by 0.1 eV, and their lifetimes, which would smooth peaks and dips, are left out.", "A reflectance is a flat surface's at normal incidence, and the colour is that of its mirror reflection in daylight. They and ε are means over polarisations. The film is free-standing and has that mean ε, and the sunlight is AM1.5G. The sphere is far smaller than the wavelength, and a value for a range is a mean over photon energy.", "These are the figures of the magnetic order that is given, and can change much with that order. The plasma energy and colour can be far off if the moments are false.", "The lowest plasmon is taken as the first energy at which ε₁ rises through zero with an ε₂ under 2, or under 5 if that zero is sharp. The strongest peak of energy loss can lie far higher. Over 8 eV ε₁ often grazes zero, so the plasmon can be many eV wide, and another zero could have counted. Its energy hasn't been tested against measurement."], "caution": "The crystal's structure or ground state is in some doubt; see the notes after the results.", "values": {"unscreened_plasma_energy_of_free_electrons_eV": 2.66, "least_unscreened_plasma_energy_over_polarisations_eV": 2.29, "polarisation_of_plasmon_and_onset": "across c", "lowest_plasmon_eV": 11.86, "interband_onset_eV": null, "reflectance_percent": {"450 nm": 68, "550 nm": 71, "633 nm": 71, "650 nm": 72}, "permittivity_at_633_nm": {"ε1": -16, "ε2": 38}, "interband_ε2": {"0.5 eV": 43, "0.75 eV": 86, "1 eV": 66, "1.25 eV": 60, "1.5 eV": 73, "2 eV": 37, "3 eV": 14, "5 eV": 5.8}, "plasmonic_quality_−ε1/ε2_at_633_nm": 0.43, "colour_CIELAB": {"L*": 88, "a*": -1, "b*": 2, "C*": 3}, "sunlight_absorbed_by_an_opaque_piece_percent": 30, "daylight_through_a_10_nm_film_percent": 12, "width_of_hyperbolic_range_eV": 0.0, "absorption_of_a_small_sphere_in_water_um2_per_um3": {"400 to 700 nm": 10, "700 to 1350 nm": 2.1}, "mean_interband_ε2_from_800_to_2500_nm": 69}, "structure": {"cell": {"a": 3.532, "c": 6.979}, "sites": [["V", "1a", 0, 0, 0], ["Ni", "1c", 0.5, 0.5, 0], ["Ni", "1d", 0.5, 0.5, 0.5], ["Ni", "4i", 0, 0.5, 0.2448], ["Zn", "1b", 0, 0, 0.5]], "relaxed_in": "r²SCAN", "starting_structure": "a calculated one from the Alexandria database"}, "ground_state": {"method": "r²SCAN", "program": "dft", "energy_above_hull_meV_per_atom": 0, "magnetic_order": "ferrimagnetic", "kind_of_order_is_decided_in_this_method": false}, "notes_on_the_results": {"notes": ["The free electrons' plasma energy is 2.66 eV (2.8 across c and 2.3 along c). The plasmon is given for light polarised across c, where the crystal conducts best. That polarisation's ε₁ first rises through zero at 0.29 eV, but with an ε₂ of 55 that is too damped to count as a plasmon. The lowest zero that is sharp, or has little loss, is the plasmon at 11.86 eV.", "Up to 8 eV, the mean ε₂ of the transitions between bands has local peaks of 85 at 0.8 eV, 74 at 1.4 eV and 6.0 at 6.5 eV. For light polarised across c, the ε₂ of the transitions between bands is already over 1 at 0.3 eV, the lowest energy that is looked at, so no onset is given. A clear window, in which it stays under 1 just above the plasmon, is looked for only where the plasmon lies under 5 eV.", "At 633 nm, depending on the polarisation, it reflects 73% across c and 68% along c, a contrast of 5 points.", "The absorption of a small sphere of it in water has no strong, clear peak between 0.5 and 5 eV, but rises to 92 μm² per μm³ by 5 eV. The sphere's plasmon needs ε₁ near −3.5 and a small ε₂.", "The remaining notes are on the crystal's structure and ground state.", "The magnetic order is undecided, since the lowest states are too close to rank with confidence. DFT often gives a metal weak moments that the real one lacks, so this one's may not be real."]}, "run_times": {"this_property": ["r²SCAN single point with independent-particle optics (8 atoms, 980 k-points, 245-point k-mesh for the optics, 134 bands, k·p interpolation between the k-points, spin-polarised): 2.5 min on 4 vCPUs (AMD EPYC)."]}}